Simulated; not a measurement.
{"molecule": "Mo(NH2)4", "what": "The cross section and rate for the ionisation of tetraamidomolybdenum by electrons, with its polarisability, in the gas", "formula": "H8MoN4", "ligands": {"NH2": "amido"}, "about": "Each species is calculated as one molecule in vacuum, in its lowest form found. Molecules are chosen to fill series, and some have never been made.", "series": ["The ions of M(NH2)4, in the gas", "The ions of MoX4, in the gas", "The ions of MoF₄₋ₙ(NH2)ₙ, in the gas", "The ions of MoCl₄₋ₙ(NH2)ₙ, in the gas", "The ions of Mo(NH2)ₙ, in the gas"], "method": {"structure": "The lowest form found of the neutral, a singlet, from starts that the learned potential OrbMol-v2 proposed. It was relaxed in ωB97X-D3(BJ), in PySCF.", "cross_section": "The binary-encounter-Bethe (BEB) model of Kim and Rudd (Phys. Rev. A 50, 3954), a formula with no fitted constant, on the binding and kinetic energies of Hartree–Fock orbitals from PySCF 2.15.1. Those are in def2-TZVP. The level with the largest share (99%) of the orbital that ωB97X-D3(BJ)'s ion lacks is moved to ωB97M-V's vertical ionisation energy, as is any that lies above that, and the others keep Hartree–Fock's energies, which are often too deep. The rates depend strongly on those levels, so they're rougher than the peak. It's the total over all the ions that a collision gives, but leaves out excitation followed by autoionisation. Orbitals of like energies are listed together. Atoms beyond Ne have that basis uncontracted, and SBKJC core potentials, after Huo and Kim (Chem. Phys. Lett. 319, 576). Ionisation from those cores is left out.", "on_G₀W₀'s_levels": "The same sum, on ωB97X-D3(BJ)'s orbitals in that basis, with their binding energies from PySCF's G₀W₀ (density-fitted, by analytic continuation), and with no level moved. Each estimates a band of the photoelectron spectrum, without spin–orbit coupling, though beyond about 20 eV a real band often breaks up into satellites. Levels that DFT puts deeper than 40 eV only keep DFT's energies, and are marked so. A level's make-up is Löwdin's, in the free atoms' orbitals.", "dipole_and_polarisability": "ωB97M-V without its VV10 term, in PySCF, with all electrons in x2c-TZVPPall and diffuse functions. The polarisability is the electronic part alone, from the dipole in small static fields."}, "checks_against_measurements": ["On 1 measured peak cross section of a transition metal's compound, BEB on Hartree–Fock's levels is off by 0.30 Å² (2.0%), but that is too few to judge. BEB on G₀W₀'s levels is off by 9.7%.", "The rates, and the cross sections away from the peak, aren't checked.", "On 23 measured first photoelectron bands of transition metals' compounds (mostly closed shells), G₀W₀ is off by a mean of 0.25 eV (2.6%) and at most 0.7 eV, which passes the limit of 5% that was set beforehand. Their deeper levels aren't checked.", "On 16 measured polarisabilities (of hydrides, halides, three metallocenes and OsO4), ωB97M-V is off by a mean of 0.31 Å³ (3.6%), which passes the limit of 6% that was set beforehand, as do its trends. It had no case like this one, so this counts as unchecked."], "vertical_ionisation_energy_eV": {"ωB97M-V": 6.1, "PBE0-D3(BJ)": 5.86, "r²SCAN-D4": 5.58, "B2GP-PLYP-D3(BJ)": 5.83, "CCSD(T)": 5.96}, "Hartree–Fock_orbitals_[binding_eV,kinetic_eV,electrons]": [[8.4, 56.9, 2, "moved to the ionisation energy"], [10.1, 40.8, 4], [10.7, 37.7, 2], [12.0, 37.0, 2], [14.5, 45.8, 6], [14.6, 40.1, 2], [17.0, 35.2, 6], [17.6, 34.4, 2], [29.5, 50.8, 8], [50.8, 49.9, 6], [82.2, 33.0, 2], [422.4, 601.9, 8]], "BEB_cross_section_Å²": {"8 eV": 0.534, "10 eV": 1.05, "12 eV": 2.03, "15 eV": 3.79, "20 eV": 7.16, "30 eV": 11.8, "50 eV": 15.7, "70 eV": 16.6, "100 eV": 16.2, "200 eV": 13.0, "500 eV": 7.73, "1000 eV": 4.71}, "its_peak": {"eV": 75, "Å²": 16.6}, "BEB_rate_coefficient_for_Maxwellian_electrons_m³_per_s": {"kT = 2 eV": {"value": 1.5e-15, "with_the_methods'_highest_and_lowest_ionisation_energies": [1.5e-15, 2e-15]}, "kT = 3 eV": {"value": 6.9e-15, "with_the_methods'_highest_and_lowest_ionisation_energies": [6.9e-15, 8.4e-15]}, "kT = 5 eV": {"value": 3.1e-14, "with_the_methods'_highest_and_lowest_ionisation_energies": [3.1e-14, 3.5e-14]}, "kT = 10 eV": {"value": 1.3e-13, "with_the_methods'_highest_and_lowest_ionisation_energies": [1.3e-13, 1.4e-13]}}, "on_G₀W₀'s_levels": {"G₀W₀_levels_[binding_eV,kinetic_eV,electrons,make-up]": [[5.9, 54.1, 2, "87% Mo 4d"], [9.0, 42.5, 4, "94% N 2p"], [9.5, 38.8, 2, "96% N 2p"], [10.7, 38.6, 2, "69% N 2p, 30% Mo 4d"], [12.8, 47.4, 6, "63% N 2p, 22% Mo 4d"], [13.0, 40.8, 2, "77% N 2p"], [15.7, 36.1, 6, "64% N 2p, 32% H 1s"], [16.0, 34.9, 2, "62% N 2p, 28% H 1s"], [25.3, 51.6, 8, "62% N 2s, 30% H 1s"], [44.7, 49.8, 6, "96% Mo 4p", "DFT's"], [71.8, 33.1, 2, "95% Mo 4s", "DFT's"], [391.2, 601.4, 8, "100% N 1s", "DFT's"]], "BEB_cross_section_Å²": {"8 eV": 0.651, "10 eV": 1.54, "12 eV": 2.97, "15 eV": 5.4, "20 eV": 9.48, "30 eV": 14.7, "50 eV": 18.7, "70 eV": 19.5, "100 eV": 18.9, "200 eV": 14.9, "500 eV": 8.77, "1000 eV": 5.31}, "its_peak": {"eV": 70, "Å²": 19.5}, "BEB_rate_coefficient_for_Maxwellian_electrons_m³_per_s": {"kT = 2 eV": 2e-15, "kT = 3 eV": 9.4e-15, "kT = 5 eV": 4.1e-14, "kT = 10 eV": 1.6e-13}, "agreement": "Its first level, at 5.91 eV, is 3% below ωB97M-V's vertical ionisation energy. Its peak is 17% above that on Hartree–Fock's levels, and its rate at kT = 3 eV is 38% above theirs."}, "in_ωB97M-V": {"dipole_moment_D": 0.0, "mean_polarisability_Å³": 12.8}, "atoms_in_ωB97X-D3(BJ)_Å": "Mo 0.000 0.000 0.000; N -0.705 -1.587 -0.840; H -1.152 -2.344 -0.334; H -0.947 -1.647 -1.823; N -1.387 1.280 0.398; H -1.787 1.911 -0.287; H -2.004 1.215 1.200; N 0.843 -0.513 1.657; H 1.046 0.135 2.411; H 1.396 -1.354 1.776; N 1.248 0.823 -1.218; H 1.901 0.303 -1.795; H 1.548 1.789 -1.156", "run_times": ["ωB97X-D3(BJ) relaxations of a neutral species, with its vibrations, and its single points in four functionals and with spin–orbit coupling, and its ions at that structure, its Hartree–Fock orbitals and its dipole in small fields, in PySCF (13 atoms): 625 s on 8 vCPUs (AMD EPYC).", "ωB97X-D3(BJ) single points of a neutral and its cation, with the neutral's Hartree–Fock orbitals and G0W0 levels, in PySCF (13 atoms): 75 s on 4 vCPUs (Intel Xeon)."]}